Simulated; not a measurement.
{"material": "A free film of α (corundum, R-3c) Al2O3 with (0001) faces, 8 layers of cations thick, at its crystal's own lattice, with 1 × (O added as a peroxide) on each face of the cell", "series": ["A free film of α (corundum, R-3c) Al2O3 with (0001) faces, 8 layers of cations thick, at its crystal's own lattice, with both faces ended alike. What changes is the ending."], "method": "Plane-wave PAW DFT in VASP 6.6.1, with static nuclei and a 600 eV cutoff, on a neutral periodic film of Al16O26 with 14 Å of vacuum and a dipole correction. It was cut from the crystal's r²SCAN+rVV10 structure (indexed on a cell of 4.750, 4.750 and 12.963 Å at 90.0°, 90.0° and 120.0°), with a face of 4.750 × 4.750 Å at 60.0°. Energies are on a 3×3 k-mesh. Levels are on a 4×4 one with Γ, which can miss a band's edge, and so are HSE06's energies, as differences from r²SCAN+rVV10's. One-shot HSE06 is HSE06's energy and levels on r²SCAN+rVV10's orbitals, without self-consistency. There is no vibrational energy, substrate or electrode. The learned potential PET-MAD, with an electrostatic term of ours, relaxed 787 arrangements of a face on 3 cuts of the crystal, with the inside held, and then 48 whole films. With its steps, r²SCAN+rVV10 relaxed 1 structure. No larger cell was searched, and no other phase unless the film fell into it. Every atom was free, with no symmetry. The other functionals' values are single points on that structure and on its crystal's. By our own marks, a film keeps its phase if at most a twentieth of its middle layers' bonds break, as few are new, and as vectors they lie within 0.35 Å of the crystal's on average. A bond that moves by over 1.2 Å counts as broken.", "known_errors": ["We have no measured energy for this sort of ending.", "The crystals' ionisation energies in HSE06, one-shot or self-consistent, against 9 from photoemission on oxides and GaN: 7% off on average (our mark is 10%), and 3 are too large in size; the changes between them are 71% off (mark 50%), and 24 of 27 go the right way. This missed our marks.", "A search with twice the effort, from another seed, found a lower form, by over 0.02 J/m², in 3 of 34 films with an ending or moved ions that keep their phase. The largest gain was 0.09 J/m², or 8% of their mean surface energy.", "The records give the forms so found, but a film with no such start may have missed as much.", "In PBEsol, Quantum ESPRESSO's energies for each area differ from VASP's by 1.1% on average, in 82 of our bare films.", "On average over the 27 of our bare Al2O3 films that had both, one-shot HSE06 differs from self-consistent HSE06 by 0.2% in the energy for each area, +0.06 eV (+0.8%) in the ionisation energy and -0.01 eV (-0.2%) in the gap."], "thickness_at_the_crystal's_density_nm": 1.73, "r²SCAN+rVV10_phase": "Of the 72 bonds that its middle has as cut, it has broken 0, and it has made 0 new. As vectors they lie 0.03 Å from the crystal's. The coordination there is 5.8. So it keeps its phase.", "energies": {"about": "The film's energy over that of its crystal and the gases, for the area of its two faces, so it's their mean. The cell takes up 1 O2, as free molecules at 0 K.", "surface_energy_J_per_m2": {"r²SCAN+rVV10": 2.752, "r²SCAN": 2.587, "PBEsol": 2.484, "LDA": 2.475, "one-shot HSE06": 2.542, "spread_as_percent_of_the_main_value": 10}, "the_compound's_usual_phase": "α (corundum, R-3c)", "the_film's_energy_over_that_phase's_crystal_and_the_gases_meV_per_cation": {"r²SCAN+rVV10": 419.4, "r²SCAN": 394.4, "PBEsol": 378.7, "LDA": 377.2, "one-shot HSE06": 387.5}, "coverage": "5.12 × (O added as a peroxide) per nm²", "energy_of_the_change_from_the_bare_film_eV": {"for": "each (O added as a peroxide)", "r²SCAN+rVV10": 0.733, "r²SCAN": 0.816, "PBEsol": 0.77, "LDA": 0.547, "one-shot HSE06": 0.973, "methods_agree_on_the_sign": "yes"}}, "r²SCAN+rVV10_stress": {"about": "The film's stress beyond its crystal's, as the mean of its two faces. It's positive where a face would shrink, and x is along the cell's first axis.", "surface_stress_N_per_m": {"xx": -3.37, "yy": -2.7, "xy": -0.37}}, "levels_eV": {"the_top's_vacuum_over_the_bottom's": {"r²SCAN+rVV10": 0.0, "r²SCAN": 0.0, "PBEsol": 0.0, "LDA": 0.0}, "about_the_edges": "Against the vacuum beside each face. The film's own edges are its last filled and first empty levels, wherever in the film they lie. The crystal's edges are those of the bulk, placed by the mean potential at the middle layers' cations, so they leave out surface states and confinement.", "the_film's_own_edges": {"r²SCAN+rVV10": {"top": {"ionisation_energy": 7.14, "electron_affinity": 2.85}, "bottom": {"ionisation_energy": 7.14, "electron_affinity": 2.85}, "gap": 4.29}, "one-shot HSE06": {"top": {"ionisation_energy": 8.1, "electron_affinity": 2.13}, "bottom": {"ionisation_energy": 8.1, "electron_affinity": 2.13}, "gap": 5.98}}, "the_crystal's_edges": {"r²SCAN+rVV10": {"top": {"ionisation_energy": 7.59, "electron_affinity": 0.4}, "bottom": {"ionisation_energy": 7.59, "electron_affinity": 0.4}, "gap": 7.19}, "one-shot HSE06": {"top": {"ionisation_energy": 8.4, "electron_affinity": 0.26}, "bottom": {"ionisation_energy": 8.4, "electron_affinity": 0.26}, "gap": 8.14}}, "change_in_the_crystal's_ionisation_energy_from_the_bare_film_as_the_faces'_mean": {"r²SCAN+rVV10": 0.82, "one-shot HSE06": 0.82, "methods_agree_on_the_sign": "yes"}, "a_triplet's_energy_over_this_state_in_r²SCAN+rVV10": "about 3.1. "}, "r²SCAN+rVV10_structure": {"about": "Coordinations are Hoppe's effective ones, with their weighted bond lengths. An anion's charge is Bader's, with its hydrogens'. A face's anions are those down to 1.2 Å under its outer layer of cations. As cut, each layer has cations at more than one height, and the spacings are between the layers' mean heights, not between single planes.", "space_group_within_0.05_A": "P-1", "its_cut_leaves_two_like_faces": true, "the_crystal": {"coordination": 5.8, "bond_A": 1.899, "bader_charge_e": 2.52, "anions": ["6 O on 4 cations at 1.91 Å, -1.68 e"]}, "layers_of_cations_from_the_top": {"coordination": [4.8, 5.9, 5.8, 5.8, 5.8, 5.8, 5.9, 4.8], "bond_A": [1.811, 1.901, 1.9, 1.898, 1.898, 1.9, 1.901, 1.811], "bader_charge_e": [2.49, 2.52, 2.52, 2.52, 2.52, 2.52, 2.52, 2.49]}, "spacings_between_them_A": [1.908, 2.233, 2.16, 2.157, 2.16, 2.232, 1.908], "their_changes_from_the_crystal's_percent": [-11.7, 3.4, 0.0, -0.1, 0.0, 3.3, -11.7], "each_face's_anions_and_any_foreign_ones_inside": {"top": ["2 O on 3 cations at 1.79 Å, -1.64 e", "1 O of a peroxide on 1 cation at 1.78 Å, -0.68 e", "1 O of a peroxide on 3 cations at 1.88 Å, -1.03 e"], "bottom": ["2 O on 3 cations at 1.79 Å, -1.64 e", "1 O of a peroxide on 1 cation at 1.78 Å, -0.68 e", "1 O of a peroxide on 3 cations at 1.88 Å, -1.03 e"]}, "cell_A": [[4.75, 0.0, 0.0], [2.375, 4.113, 0.0], [0.0, 0.0, 32.0]], "fractional_positions": {"O": "0.7010 0.9942 0.7812; 0.9892 0.3643 0.7363; 0.3534 0.6679 0.7357; 0.6603 0.0032 0.7336; 0.3338 0.0281 0.6692; 0.6360 0.3381 0.6690; 0.0136 0.6488 0.6688; 0.3032 0.6955 0.6014; 0.9977 0.3078 0.6013; 0.6909 0.0031 0.6011; 0.9703 0.6680 0.5338; 0.3574 0.9746 0.5338; 0.6638 0.3622 0.5338; 0.3307 0.6405 0.4662; 0.6371 0.0282 0.4662; 0.0242 0.3348 0.4662; 0.3035 0.9997 0.3989; 0.9966 0.6949 0.3987; 0.6912 0.3073 0.3986; 0.9805 0.3539 0.3312; 0.3581 0.6647 0.3310; 0.6604 0.9747 0.3308; 0.3337 0.9996 0.2664; 0.6406 0.3348 0.2643; 0.0048 0.6385 0.2637; 0.2929 0.0086 0.2188", "Al": "0.0152 0.0110 0.7532; 0.3144 0.3586 0.7080; 0.6620 0.6615 0.6994; 0.9976 0.0035 0.6426; 0.3313 0.3338 0.6272; 0.6637 0.6687 0.5752; 0.9970 0.0015 0.5600; 0.3306 0.3348 0.5074; 0.6639 0.6680 0.4925; 0.9976 0.0011 0.4400; 0.3307 0.3341 0.4248; 0.6630 0.6690 0.3727; 0.9967 0.9993 0.3574; 0.3321 0.3413 0.3006; 0.6797 0.6442 0.2919; 0.9788 0.9918 0.2468"}}, "run_times": ["a crystal's r²SCAN+rVV10 relaxation in VASP, with steps from PET-MAD (10 atoms): 409 s on 8 vCPUs (AMD EPYC).", "a search of the faces with the learned potential PET-MAD, 9 runs (40 to 42 atoms): 67 to 226 s each on 16 vCPUs (AMD EPYC, Intel Xeon).", "a film's r²SCAN+rVV10 relaxation in VASP, with steps from PET-MAD, 2 runs (40 to 42 atoms): 367 to 428 s each on 16 vCPUs (AMD EPYC).", "relaxations with the learned potential PET-MAD, 2 runs (40 to 42 atoms): 19 to 29 s each on 8 vCPUs (AMD EPYC).", "a film's single points in VASP, in r²SCAN+rVV10, r²SCAN, PBEsol and the LDA, with Bader's charges by critic2, 2 runs (40 to 42 atoms): 370 to 540 s each on 16 vCPUs (AMD EPYC).", "a film's r²SCAN+rVV10 single point in VASP, as a triplet (42 atoms): 1,174 s on 16 vCPUs (AMD EPYC).", "a film's one-shot HSE06 single point in VASP, after one in r²SCAN+rVV10, 2 runs (40 to 42 atoms): 547 to 548 s each on 16 vCPUs (AMD EPYC).", "a crystal's single points in VASP, in r²SCAN+rVV10, r²SCAN, PBEsol and the LDA, with Bader's charges by critic2, 2 runs (10 atoms): 139 to 185 s each on 8 vCPUs (AMD EPYC).", "a crystal's one-shot HSE06 single point in VASP, after one in r²SCAN+rVV10 (10 atoms): 135 s on 16 vCPUs (AMD EPYC).", "a crystal's one-shot HSE06 single point in VASP, after one in r²SCAN+rVV10 (10 atoms): 212 s on 8 vCPUs (AMD EPYC).", "a molecule's r²SCAN+rVV10 relaxation in VASP, with steps from PET-MAD, and its single points in the other functionals (2 atoms): 832 s on 16 vCPUs (AMD EPYC)."]}